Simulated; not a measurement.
{"formula": "LaY2In6", "space_group": "P6/mmm", "property": "optical response and colour of a metal", "method": {"name": "r²SCAN", "program": "dft", "known_error": "In our tests on 21 metals, its reflectance near 633 nm missed the measured one by 4 percentage points in the median, but by 19 to 28 in copper, TiN and AuAl₂, and in an earlier test by 38 in VN."}, "notes": ["The spectrum is that of independent particles, without local fields or spin–orbit coupling. The free electrons' damping isn't calculated, but taken as 0.1 eV. The transitions between bands are smeared by 0.1 eV, and their lifetimes, which would smooth peaks and dips, are left out.", "A reflectance is a flat surface's at normal incidence, and the colour is that of its mirror reflection in daylight. They and ε are means over polarisations. The film is free-standing and has that mean ε, and the sunlight is AM1.5G. The sphere is far smaller than the wavelength, and a value for a range is a mean over photon energy. The dip is the lowest clear local minimum from 390 to 750 nm, and its place is only rough.", "r²SCAN misplaces the f levels of La, so the transitions from or to them are unreliable.", "The lowest plasmon is taken as the first energy at which ε₁ rises through zero with an ε₂ under 2, or under 5 if that zero is sharp. The strongest peak of energy loss can lie far higher. Over 8 eV ε₁ often grazes zero, so the plasmon can be many eV wide, and another zero could have counted. Its energy hasn't been tested against measurement."], "structure": {"cell": {"a": 8.622, "c": 3.66}, "sites": [["La", "1a", 0, 0, 0], ["Y", "2c", "1/3", "2/3", 0], ["In", "6k", 0.3363, 0, 0.5]], "relaxed_in": "r²SCAN", "starting_structure": "a calculated one from the Alexandria database"}, "values": {"unscreened_plasma_energy_of_free_electrons_eV": 4.1, "least_unscreened_plasma_energy_over_polarisations_eV": 3.65, "polarisation_of_plasmon_and_onset": "along c", "lowest_plasmon_eV": 12.63, "interband_onset_eV": null, "reflectance_percent": {"450 nm": 56, "550 nm": 60, "633 nm": 60, "650 nm": 60}, "permittivity_at_633_nm": {"ε1": -3.1, "ε2": 26}, "dip_in_reflectance": {"wavelength_nm": 410, "reflectance_percent": 51}, "interband_ε2": {"0.5 eV": 39, "0.75 eV": 41, "1 eV": 33, "1.25 eV": 32, "1.5 eV": 30, "2 eV": 25, "3 eV": 15, "5 eV": 6.4}, "plasmonic_quality_−ε1/ε2_at_633_nm": 0.12, "colour_CIELAB": {"L*": 82, "a*": -1, "b*": 4, "C*": 4}, "sunlight_absorbed_by_an_opaque_piece_percent": 39, "daylight_through_a_10_nm_film_percent": 20, "width_of_hyperbolic_range_eV": 0.0, "absorption_of_a_small_sphere_in_water_um2_per_um3": {"400 to 700 nm": 14, "700 to 1350 nm": 4.7}, "mean_interband_ε2_from_800_to_2500_nm": 35}, "ground_state": {"method": "r²SCAN", "program": "dft", "energy_above_hull_meV_per_atom": 50, "magnetic_order": "none"}, "notes_on_the_results": {"notes": ["The free electrons' plasma energy is 4.10 eV (3.6 across c and 4.9 along c). The plasmon is given for light polarised along c, where the crystal conducts best. That polarisation's ε₁ first rises through zero at 1.10 eV, but with an ε₂ of 25 that is too damped to count as a plasmon. The lowest zero that is sharp, or has little loss, is the plasmon at 12.63 eV.", "For light polarised along c, the ε₂ of the transitions between bands is already over 1 at 0.3 eV, the lowest energy that is looked at, so no onset is given. A clear window, in which it stays under 1 just above the plasmon, is looked for only where the plasmon lies under 5 eV.", "At 633 nm, depending on the polarisation, it reflects 58% across c and 64% along c, a contrast of 6 points.", "The absorption of a small sphere of it in water has no strong, clear peak between 0.5 and 5 eV, but rises to 71 μm² per μm³ by 5 eV. The sphere's plasmon needs ε₁ near −3.5 and a small ε₂.", "From 0.60 eV to 1.09 eV, ε₁ is negative for one polarisation and positive for another, and that is the widest of several such stretches. But to count as hyperbolic it has to be larger in size than ε₂ in both, and no such range is 0.05 eV wide. Within that stretch it comes nearest at 0.77 eV, where ε is 2.7 + 48i across c and −29 + 35i along c."]}, "run_times": {"this_property": ["r²SCAN single point with independent-particle optics (9 atoms, 300 k-points, 145 bands, k·p interpolation between the k-points): 86 s on 4 vCPUs (AMD EPYC)."]}}